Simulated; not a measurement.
{"series": "The resistance that guests add to the Σ13 (431)[-111] symmetric tilt boundary of W (bcc)", "what_changes": "the guest", "about": "These values are gathered from the members' own records, and the series may have further members that aren't given here. A pair of members is compared in the methods that have both. The methods disagree on it if two put it in opposite orders, each by more than any stated margin, and it's otherwise too close to tell if one is within that margin. Signs are counted likewise. A percentage is null where the mean size is within the margin. Agreement between methods doesn't show that they're right.", "quantities": [{"quantity": "the added specific resistance at 0.98 guests per nm², in fΩ m²", "methods_and_checks": ["Landauer transmission from plane-wave DFT, in r²SCAN, PBEsol, LAK (the meta-GGA of Lebeda, Aschebrock and Kümmel) and PBEsol+SOC (with spin–orbit coupling), across one flat, ordered boundary that r²SCAN relaxed from potentials' proposals. The resistance leaves out the perfect crystals' ballistic one. We found no usable measurement of what a known amount of an impurity adds to a boundary's resistance. On elemental metals' clean boundaries this method missed its lab check, as in earlier studies, since real polycrystals resisted up to several times as much. The guests are an ordered array, relaxed from the lowest site that a dilute search found."], "members": [{"member": "B", "note": "The clean boundary has 1.48 fΩ m² in r²SCAN. The methods differ by more than twofold on what the guest adds, so its size is unsettled. In r²SCAN and PBEsol and LAK and PBEsol+SOC this cell or the clean one lacks the second, refined self-consistent run, so their difference is less sure. In the transmission's longer slab r²SCAN leaves a force of 0.11 eV/Å on a relaxed atom.", "r²SCAN": -0.03, "PBEsol": -0.01, "LAK": -0.14, "PBEsol+SOC": -0.01}, {"member": "C", "note": "The clean boundary has 1.48 fΩ m² in r²SCAN. The methods differ by more than twofold on what the guest adds, so its size is unsettled. In r²SCAN and PBEsol and LAK and PBEsol+SOC this cell or the clean one lacks the second, refined self-consistent run, so their difference is less sure. In the transmission's longer slab r²SCAN leaves a force of 0.11 eV/Å on a relaxed atom.", "r²SCAN": -0.02, "PBEsol": 0.0, "LAK": -0.14, "PBEsol+SOC": 0.01}, {"member": "Si", "note": "The clean boundary has 1.48 fΩ m² in r²SCAN. The methods differ by more than twofold on what the guest adds, so its size is unsettled. In r²SCAN and PBEsol and LAK and PBEsol+SOC this cell or the clean one lacks the second, refined self-consistent run, so their difference is less sure. In the transmission's longer slab r²SCAN leaves a force of 0.11 eV/Å on a relaxed atom.", "r²SCAN": 0.03, "PBEsol": 0.05, "LAK": -0.07, "PBEsol+SOC": 0.06}], "agreement": {"margin": 0.044, "all methods": {"on_each_member's_sign": {"agree": 0, "disagree": 1, "too_close_to_tell": 2}, "on_each_pair's_order": {"agree": 2, "disagree": 0, "too_close_to_tell": 1}}, "PBEsol against r²SCAN": {"on_each_member's_sign": {"agree": 0, "disagree": 0, "too_close_to_tell": 3}, "on_each_pair's_order": {"agree": 2, "disagree": 0, "too_close_to_tell": 1}, "mean_difference": 0.02, "mean_absolute_difference_as_percent_of_the_mean_size": null, "mean_absolute_difference_in_changes_between_members_as_percent_of_their_mean_size": null}, "LAK against r²SCAN": {"on_each_member's_sign": {"agree": 0, "disagree": 0, "too_close_to_tell": 3}, "on_each_pair's_order": {"agree": 2, "disagree": 0, "too_close_to_tell": 1}, "mean_difference": -0.11, "mean_absolute_difference_as_percent_of_the_mean_size": null, "mean_absolute_difference_in_changes_between_members_as_percent_of_their_mean_size": null}, "PBEsol+SOC against r²SCAN": {"on_each_member's_sign": {"agree": 0, "disagree": 0, "too_close_to_tell": 3}, "on_each_pair's_order": {"agree": 2, "disagree": 0, "too_close_to_tell": 1}, "mean_difference": 0.0267, "mean_absolute_difference_as_percent_of_the_mean_size": null, "mean_absolute_difference_in_changes_between_members_as_percent_of_their_mean_size": null}}}, {"quantity": "the added specific resistance at 3.91 guests per nm², in fΩ m²", "methods_and_checks": ["Landauer transmission from plane-wave DFT, in r²SCAN, PBEsol, LAK (the meta-GGA of Lebeda, Aschebrock and Kümmel) and PBEsol+SOC (with spin–orbit coupling), across one flat, ordered boundary that r²SCAN relaxed from potentials' proposals. The resistance leaves out the perfect crystals' ballistic one. We found no usable measurement of what a known amount of an impurity adds to a boundary's resistance. On elemental metals' clean boundaries this method missed its lab check, as in earlier studies, since real polycrystals resisted up to several times as much. The guests are an ordered array, relaxed from the lowest site that a dilute search found."], "members": [{"member": "B", "note": "The clean boundary has 1.48 fΩ m² in r²SCAN. From its start at the searched site the grains slid by 0.5 Å, and neighbours' distances changed by up to 0.3 Å. So the boundary has changed its form, and the added resistance includes that. The methods differ by more than twofold on what the guest adds, so its size is unsettled. In r²SCAN and PBEsol and LAK and PBEsol+SOC this cell or the clean one lacks the second, refined self-consistent run, so their difference is less sure. In the transmission's longer slab r²SCAN leaves a force of 0.12 eV/Å on a relaxed atom.", "r²SCAN": -0.06, "PBEsol": -0.02, "LAK": -0.28, "PBEsol+SOC": -0.07}, {"member": "C", "note": "The clean boundary has 1.48 fΩ m² in r²SCAN. From its start at the searched site the grains slid by 0.4 Å, and neighbours' distances changed by up to 0.5 Å. So the boundary has changed its form, and the added resistance includes that. The methods differ by more than twofold on what the guest adds, so its size is unsettled. In r²SCAN and PBEsol and LAK and PBEsol+SOC this cell or the clean one lacks the second, refined self-consistent run, so their difference is less sure. In the transmission's longer slab r²SCAN leaves a force of 0.12 eV/Å on a relaxed atom.", "r²SCAN": 0.03, "PBEsol": 0.06, "LAK": -0.16, "PBEsol+SOC": 0.08}, {"member": "Si", "note": "The clean boundary has 1.48 fΩ m² in r²SCAN. From its start at the searched site the grains slid by 0.7 Å, and neighbours' distances changed by up to 1.5 Å. So the boundary has changed its form, and the added resistance includes that. The methods differ by more than twofold on what the guest adds, so its size is unsettled. In r²SCAN and PBEsol and LAK and PBEsol+SOC this cell or the clean one lacks the second, refined self-consistent run, so their difference is less sure. In the transmission's longer slab r²SCAN leaves a force of 0.12 eV/Å on a relaxed atom.", "r²SCAN": 0.04, "PBEsol": 0.05, "LAK": -0.1, "PBEsol+SOC": 0.03}], "agreement": {"margin": 0.044, "all methods": {"on_each_member's_sign": {"agree": 0, "disagree": 2, "too_close_to_tell": 1}, "on_each_pair's_order": {"agree": 2, "disagree": 1}}, "PBEsol against r²SCAN": {"on_each_member's_sign": {"agree": 0, "disagree": 0, "too_close_to_tell": 3}, "on_each_pair's_order": {"agree": 2, "disagree": 0, "too_close_to_tell": 1}, "mean_difference": 0.0267, "mean_absolute_difference_as_percent_of_the_mean_size": null, "mean_absolute_difference_in_changes_between_members_as_percent_of_their_mean_size": 30.0}, "LAK against r²SCAN": {"on_each_member's_sign": {"agree": 1, "disagree": 0, "too_close_to_tell": 2}, "on_each_pair's_order": {"agree": 2, "disagree": 0, "too_close_to_tell": 1}, "mean_difference": -0.183, "mean_absolute_difference_as_percent_of_the_mean_size": null, "mean_absolute_difference_in_changes_between_members_as_percent_of_their_mean_size": 80.0}, "PBEsol+SOC against r²SCAN": {"on_each_member's_sign": {"agree": 1, "disagree": 0, "too_close_to_tell": 2}, "on_each_pair's_order": {"agree": 2, "disagree": 0, "too_close_to_tell": 1}, "mean_difference": 0.01, "mean_absolute_difference_as_percent_of_the_mean_size": null, "mean_absolute_difference_in_changes_between_members_as_percent_of_their_mean_size": 60.0}}}]}